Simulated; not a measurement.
{"material": "amorphous SiO₂/largely crystalline HfO₂ with an oxide layer of Yb", "family": "dipole layers between amorphous silica and largely crystalline hafnia", "design": {"dopant": "Yb", "codopant": null, "share": 50}, "added_cations_1e14_per_cm2": {"Yb": 7.26}, "method": "Learned potentials made this structure. NEP89 quenched the two films, and PET-MAD relaxed them, and then, with every mass set to 25 u, melted the middle of the stack at 5000 K, held it at 3200 K for 4.5 ps, cooled it to 1400 K in 9 ps and then to 100 K, and relaxed it. r²SCAN in VASP at 420 eV (PAW, Γ point, dipole correction) then relaxed it for up to 12 steps, towards 0.12 eV/Å. Atoms tagged 0 stayed where the potentials put them, and those tagged 2 moved as one body. A threshold shift is the vacuum step of a blank, which is the same stack with a layer of HfO₂, less this stack's. The learned potential is poor for open 4f shells, so it melted Lu in place of Yb, and only the DFT relaxation tells the two apart. There Yb is trivalent, with its 4f electrons held in the core, so their levels are left out of the gap. Our DFT code has no PAW file of Eu, Gd or Yb with 4f in the core, so VASP calculated these cells. The undoped ones are our DFT code's.", "check_against_measurements": "This method missed its check: for six elements, differences between mean shifts were 0.32 V off, where 0.25 was allowed and predicting no change gives 0.44. That supports a large change's direction, and not its size. The other quantities are unchecked. No measured shift was compared for Yb.", "limits": "There is no silicon channel, gate metal or fixed charge, and the layer was put at the interface by hand. The potentials have no explicit long-range electrostatics. PET-MAD's energies favour large dipoles more than r²SCAN's do, so it probably exaggerates differences between layers. The slab's free faces can set its gap. The melt's height is fixed by an assumed volume for each oxide, which the added thickness mostly repeats.", "note": "This is one small glass. Its step scatters from glass to glass by 0.6 to 1.2 V, depending on the layer, so only the mean of many is a prediction. A state's shares are of its weight inside VASP's PAW spheres, and another division would give other shares.", "zero_of_the_shifts": "The blank only adds HfO₂ to HfO₂, which should shift nothing, yet its vacuum step lies 0.26 ± 0.05 V from that of the stack with no layer, for an unknown cause. So the zero of these shifts is unsure by about that much, and those from the blank were mostly more negative than the measured ones.", "threshold_shift_of_all_cells_V": {"mean": -0.272, "standard_error": 0.088, "cells": 127, "mean_from_the_stack_with_no_layer": -0.004}, "r2SCAN": {"vacuum_step_hafnia_less_silica_eV": -1.409, "slab_gap_eV": 4.195, "highest_filled_state_shares": {"O": 0.88, "Si": 0.0, "Hf": 0.03, "Yb": 0.08}, "lowest_empty_state_shares": {"O": 0.15, "Si": 0.0, "Hf": 0.85, "Yb": 0.0}, "threshold_shift_V": -0.179, "largest_force_left_eV_per_angstrom": 0.471, "dopants": {"Yb": {"effective_coordination_number": 4.63, "oxygen_bond_angstrom": 2.156, "share_of_its_oxygens_on_Si": 0.44, "share_of_its_oxygens_on_Hf": 0.56}}, "Si_O_Si_bridges": 42, "oxygens_on_one_Si": 12, "O_O_bonds": 0}, "structure_from_the_learned_potentials": {"cell_angstrom": [10.5, 10.5, 29.0], "elements": "O Si O O Si O O O O O O O Si Si O O Si Si O O Si O O O O O O Si Si O Si Si O Si Si Si O Si O O O Si Si O O O O O Si Si O O Si Si O O O O O O Si O O O O Si O O O O Si O O O O Hf O O Hf O O O O O O O Hf O O O O O O Hf O O O O Hf O O O Hf Hf O O Hf Hf O O O O O O O O Hf O Hf O Hf Hf O Hf O Hf O Hf O Hf Hf O Hf O O Hf O Hf Hf O O Hf O Hf O O O O O O O Yb O O Yb Yb Yb O O Yb O Yb Yb Yb", "tags": "11101010001001110000010010011111101100010101111100010010000101001011001012222211221111222121212211221211112221111112122212222121211121212221121111111111111111111111", "positions_angstrom": [[1.944, 5.497, 9.535], [1.185, 6.515, 10.522], [0.333, 1.388, 9.74], [10.174, 3.996, 5.141], [5.828, 1.36, 11.834], [6.128, 1.006, 5.619], [5.827, 1.522, 10.202], [4.032, 7.667, 8.242], [0.287, 7.834, 7.457], [8.171, 8.088, 7.806], [3.948, 4.115, 15.972], [9.475, 1.37, 5.532], [5.433, 10.312, 6.513], [3.133, 4.391, 9.428], [9.656, 9.302, 9.775], [9.409, 0.843, 11.589], [9.619, 8.668, 8.207], [2.504, 10.096, 6.775], [2.319, 4.42, 5.519], [2.261, 8.677, 5.973], [0.765, 8.012, 5.912], [7.303, 6.92, 9.994], [1.303, 0.606, 6.402], [10.314, 9.224, 5.302], [10.032, 6.541, 10.448], [5.412, 8.695, 6.196], [7.575, 3.194, 5.443], [1.527, 4.587, 12.823], [4.128, 9.438, 11.943], [4.362, 4.692, 10.409], [8.482, 6.493, 11.109], [9.495, 0.462, 9.991], [10.241, 3.928, 9.664], [4.936, 7.294, 6.938], [3.814, 5.034, 14.69], [0.833, 2.857, 10.246], [6.409, 2.52, 7.745], [6.594, 1.3, 8.806], [6.242, 6.45, 7.385], [2.356, 2.98, 9.748], [8.523, 5.543, 8.365], [8.615, 0.723, 12.978], [10.264, 0.127, 6.186], [8.144, 1.052, 9.294], [0.885, 3.34, 11.849], [5.293, 8.408, 12.489], [7.944, 5.018, 11.666], [4.515, 0.51, 12.188], [9.132, 2.937, 5.849], [0.816, 5.0, 5.773], [6.099, 10.469, 7.996], [1.842, 7.92, 10.036], [6.217, 2.586, 6.12], [9.75, 4.507, 8.239], [1.6, 6.007, 12.004], [9.269, 3.171, 7.454], [0.504, 5.069, 7.371], [4.152, 6.164, 6.062], [0.719, 6.55, 5.209], [4.059, 9.222, 10.347], [3.755, 4.588, 6.292], [3.035, 4.325, 13.402], [2.544, 9.824, 8.367], [3.454, 4.271, 7.856], [9.112, 9.927, 13.78], [7.463, 6.754, 8.378], [5.194, 5.643, 13.99], [5.984, 2.808, 12.488], [3.888, 0.28, 6.372], [4.923, 3.544, 5.794], [3.104, 8.588, 9.244], [9.679, 10.195, 7.649], [6.438, 0.899, 16.818], [2.603, 2.404, 21.839], [10.378, 2.396, 22.034], [4.008, 7.645, 22.329], [2.636, 0.647, 23.79], [7.887, 0.648, 23.79], [5.302, 1.027, 18.538], [2.493, 8.941, 15.556], [10.371, 5.892, 22.038], [7.881, 4.147, 23.805], [6.42, 4.078, 16.699], [5.768, 9.443, 18.432], [0.057, 0.254, 16.339], [0.313, 7.7, 16.174], [9.254, 4.143, 22.329], [2.631, 4.144, 23.8], [0.197, 0.641, 23.849], [6.414, 7.696, 20.079], [2.595, 5.89, 21.842], [3.512, 5.938, 18.028], [7.845, 5.89, 21.844], [4.805, 4.17, 17.833], [7.854, 2.406, 21.844], [10.378, 9.391, 22.03], [8.458, 9.474, 17.987], [3.476, 7.622, 20.243], [1.345, 2.395, 23.422], [7.884, 7.643, 23.795], [1.14, 6.662, 18.499], [5.443, 7.65, 23.859], [2.329, 5.662, 19.737], [6.664, 9.261, 16.505], [8.26, 4.464, 14.996], [8.643, 4.197, 20.175], [4.007, 4.147, 22.329], [6.596, 2.398, 23.426], [5.124, 9.395, 22.037], [3.206, 8.726, 18.045], [9.112, 0.618, 20.166], [5.571, 7.475, 16.738], [3.81, 4.176, 20.14], [3.771, 2.366, 18.114], [1.276, 3.995, 19.574], [0.193, 7.644, 23.854], [4.913, 7.487, 18.687], [5.447, 0.647, 23.852], [9.259, 7.641, 22.326], [5.44, 4.147, 23.858], [2.355, 9.52, 19.656], [4.013, 0.648, 22.325], [2.632, 7.643, 23.796], [6.591, 5.896, 23.429], [5.128, 2.399, 22.036], [2.529, 2.497, 19.724], [5.121, 5.898, 22.043], [7.501, 9.392, 19.804], [2.602, 9.394, 21.841], [7.644, 5.969, 19.738], [2.197, 7.36, 16.779], [2.996, 6.384, 15.163], [1.344, 9.391, 23.421], [1.391, 0.97, 19.131], [7.854, 9.394, 21.842], [7.946, 2.353, 19.708], [0.19, 4.142, 23.855], [9.264, 0.643, 22.324], [6.594, 9.395, 23.423], [3.773, 0.568, 20.096], [6.169, 2.843, 18.917], [1.34, 5.891, 23.426], [5.856, 5.619, 18.896], [10.142, 0.441, 18.214], [0.42, 4.687, 13.946], [8.417, 7.445, 12.361], [2.86, 9.073, 12.857], [6.614, 0.699, 20.037], [0.532, 9.199, 18.986], [8.941, 7.623, 20.152], [8.625, 2.015, 13.938], [7.235, 5.967, 16.034], [8.897, 2.118, 17.908], [7.829, 8.009, 15.428], [9.816, 7.645, 18.066], [7.231, 8.738, 13.428], [7.756, 2.585, 16.077], [7.063, 0.389, 12.462], [8.33, 6.16, 17.866], [0.497, 9.379, 14.926], [5.68, 9.52, 14.865], [9.117, 3.988, 13.246], [5.682, 4.77, 12.008], [4.066, 8.182, 14.375]]}, "structure_after_r2SCAN": {"cell_angstrom": [10.5, 10.5, 29.0], "elements": "O Si O O Si O O O O O O O Si Si O O Si Si O O Si O O O O O O Si Si O Si Si O Si Si Si O Si O O O Si Si O O O O O Si Si O O Si Si O O O O O O Si O O O O Si O O O O Si O O O O Hf O O Hf O O O O O O O Hf O O O O O O Hf O O O O Hf O O O Hf Hf O O Hf Hf O O O O O O O O Hf O Hf O Hf Hf O Hf O Hf O Hf O Hf Hf O Hf O O Hf O Hf Hf O O Hf O Hf O O O O O O O Yb O O Yb Yb Yb O O Yb O Yb Yb Yb", "tags": "11101010001001110000010010011111101100010101111100010010000101001011001012222211221111222121212211221211112221111112122212222121211121212221121111111111111111111111", "positions_angstrom": [[1.898, 5.467, 9.56], [1.125, 6.49, 10.534], [0.28, 1.348, 9.776], [10.174, 3.996, 5.141], [5.696, 1.291, 11.801], [6.128, 1.006, 5.619], [5.77, 1.497, 10.181], [4.032, 7.667, 8.242], [0.287, 7.834, 7.457], [8.171, 8.088, 7.806], [3.579, 3.856, 15.935], [9.475, 1.37, 5.532], [5.433, 10.312, 6.513], [3.083, 4.362, 9.42], [9.633, 9.276, 9.778], [9.329, 0.746, 11.632], [9.619, 8.668, 8.207], [2.504, 10.096, 6.775], [2.319, 4.42, 5.519], [2.261, 8.677, 5.973], [0.765, 8.012, 5.912], [7.272, 6.902, 9.991], [1.303, 0.606, 6.402], [10.314, 9.224, 5.302], [9.963, 6.523, 10.488], [5.412, 8.695, 6.196], [7.575, 3.194, 5.443], [1.342, 4.509, 12.798], [4.021, 9.327, 11.941], [4.311, 4.661, 10.41], [8.404, 6.446, 11.133], [9.456, 0.423, 10.02], [10.214, 3.912, 9.658], [4.936, 7.294, 6.938], [3.557, 4.829, 14.686], [0.782, 2.818, 10.239], [6.409, 2.52, 7.745], [6.594, 1.3, 8.806], [6.242, 6.45, 7.385], [2.308, 2.954, 9.742], [8.523, 5.543, 8.365], [8.449, 0.602, 12.963], [10.264, 0.127, 6.186], [8.124, 1.046, 9.318], [0.768, 3.268, 11.834], [5.131, 8.225, 12.484], [7.84, 4.961, 11.665], [4.409, 0.408, 12.168], [9.132, 2.937, 5.849], [0.816, 5.0, 5.773], [6.099, 10.469, 7.996], [1.791, 7.884, 10.009], [6.217, 2.586, 6.12], [9.75, 4.507, 8.239], [1.492, 5.956, 12.027], [9.269, 3.171, 7.454], [0.504, 5.069, 7.371], [4.152, 6.164, 6.062], [0.719, 6.55, 5.209], [4.029, 9.153, 10.345], [3.755, 4.588, 6.292], [2.84, 4.173, 13.357], [2.544, 9.824, 8.367], [3.454, 4.271, 7.856], [8.845, 9.785, 13.783], [7.463, 6.754, 8.378], [5.004, 5.435, 14.111], [5.853, 2.738, 12.479], [3.888, 0.28, 6.372], [4.923, 3.544, 5.794], [3.066, 8.559, 9.231], [9.679, 10.195, 7.649], [5.972, 0.632, 16.846], [1.983, 2.091, 21.773], [9.757, 2.083, 21.968], [3.387, 7.333, 22.263], [2.015, 0.334, 23.724], [7.267, 0.335, 23.724], [4.765, 0.727, 18.494], [2.116, 8.647, 15.504], [9.751, 5.58, 21.972], [7.261, 3.834, 23.739], [6.013, 3.805, 16.723], [5.226, 9.153, 18.397], [-0.369, -0.033, 16.379], [-0.092, 7.454, 16.106], [8.634, 3.83, 22.263], [2.011, 3.832, 23.734], [-0.424, 0.328, 23.783], [5.877, 7.396, 20.015], [1.974, 5.577, 21.776], [3.011, 5.64, 17.973], [7.224, 5.578, 21.778], [4.337, 3.863, 17.81], [7.234, 2.094, 21.778], [9.758, 9.078, 21.964], [7.94, 9.186, 17.949], [2.938, 7.31, 20.186], [0.725, 2.082, 23.356], [7.264, 7.331, 23.729], [0.643, 6.383, 18.418], [4.822, 7.338, 23.793], [1.796, 5.36, 19.651], [6.212, 9.005, 16.521], [7.873, 4.247, 14.991], [8.062, 3.89, 20.128], [3.387, 3.834, 22.263], [5.976, 2.086, 23.36], [4.504, 9.082, 21.971], [2.665, 8.421, 18.015], [8.54, 0.311, 20.129], [5.067, 7.249, 16.681], [3.251, 3.87, 20.096], [3.25, 2.074, 18.059], [0.763, 3.695, 19.442], [-0.428, 7.331, 23.788], [4.392, 7.197, 18.64], [4.827, 0.334, 23.786], [8.639, 7.329, 22.26], [4.82, 3.834, 23.792], [1.798, 9.218, 19.61], [3.393, 0.336, 22.259], [2.012, 7.331, 23.73], [5.971, 5.583, 23.363], [4.508, 2.086, 21.97], [1.99, 2.198, 19.649], [4.5, 5.586, 21.977], [6.949, 9.091, 19.755], [1.981, 9.081, 21.775], [7.124, 5.685, 19.671], [1.77, 7.065, 16.71], [2.706, 6.168, 15.108], [0.724, 9.078, 23.355], [0.85, 0.669, 19.097], [7.233, 9.081, 21.776], [7.381, 2.047, 19.66], [-0.43, 3.83, 23.789], [8.644, 0.33, 22.258], [5.974, 9.083, 23.357], [3.215, 0.263, 20.047], [5.61, 2.539, 18.909], [0.72, 5.578, 23.36], [5.33, 5.337, 18.852], [9.608, 0.147, 18.217], [0.21, 4.618, 13.908], [8.276, 7.376, 12.406], [2.725, 8.965, 12.807], [6.072, 0.391, 19.974], [-0.033, 8.903, 18.993], [8.389, 7.323, 20.091], [8.443, 1.874, 13.948], [6.703, 5.704, 15.948], [8.379, 1.818, 17.895], [7.416, 7.771, 15.447], [9.321, 7.363, 17.946], [7.008, 8.606, 13.467], [7.317, 2.347, 16.07], [6.917, 0.295, 12.404], [7.797, 5.916, 17.811], [0.127, 9.164, 14.943], [5.359, 9.355, 14.838], [8.879, 3.89, 13.3], [5.561, 4.716, 12.027], [3.771, 7.998, 14.353]]}, "run_times": ["melt and quench of 2 cells with the learned potential PET-MAD, 64 runs (164 atoms): 2,050 to 5,884 s each on 4 vCPUs (AMD EPYC, Intel Xeon).", "r²SCAN relaxation in VASP, 128 runs (164 atoms): 921 to 14,231 s each on 16 vCPUs (AMD EPYC, Intel Xeon).", "HSE06 single point in VASP, 4 runs (164 atoms): 1,206 to 1,840 s each on 16 vCPUs (AMD EPYC)."]}